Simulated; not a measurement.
{"material": "Er on CdTe(001)", "family": "semiconductors under one contact", "design": {"semiconductor": "CdTe", "face": "(001)", "contact": "Er"}, "name": "Er on CdTe(001)", "semiconductor": "CdTe", "semiconductor_face": "(001)", "contact": "Er", "contact_structure": "hcp", "contact_space_group": "P6_3/mmc", "spin": "none, so any magnetic order is left out", "terminating_element": null, "segregated_element": null, "method": "Periodic cells of alternating semiconductor and contact, each with two interfaces and its own orientation of the contact, which takes the strain. The learned potential PET-MAD chose each cell's endings and arrangement. Our DFT code then relaxed all but the semiconductor's middle in r²SCAN (PAW, 480 eV). A barrier joins r²SCAN's Fermi level to the bulk's HSE06 band edges through the electrostatic potential in that middle, with spin–orbit coupling in the valence edge. It and the interface energy are means of the cell's two interfaces. The interface energy is against the bulk semiconductor and the strained contact, whose strain energy is r²SCAN's, at the chemical potentials given, which are in the middle of any range that is left free, and against the pure element for any added atoms. What any stress in that crystal adds to their difference is taken out. The comparison with measurements doesn't test that strain energy. The interface energy with no reservoir has each cell at the potentials that favour it least, of those that the two crystals allow. A relaxation has settled once its forces are under 0.12 eV/Å and the next step promises under 0.03 eV, or once they are under 0.35 eV/Å and two steps have gained under 0.03 eV.", "check_against_measurements": {"summary": "The calculated electron barriers were compared with 84 published values, for cleanly laid metals and a few silicides on 16 semiconductors, and their difference between two semiconductors under one contact was 0.42 eV off (root mean square), or 0.38 eV without two partly finished cases. Diamond, SiC, GaN and ZnO were then set aside, as their barriers had been 0.6 to 1.2 eV off in separate checks of changing the contact, and on the other eleven it was 0.30 eV off, against 0.58 eV for predicting none, with barriers that were 0.16 eV too low on average, and nearly 0.4 eV on ZnS, ZnTe and CdTe. The difference between two contacts on one III–V crystal was worse than predicting none, and so was that between two nitrides or other such compounds on Si or Ge. On Ge, counting a later comparison, six of the seven contacts that were calculated under 0.35 eV measure 0.49 to 0.60. The ordered alloys, InAs, GaSb, AlSb, AlP, BP, BAs, BeTe, CdSe, the polar faces of CdS, compound contacts on any of these but Si and Ge, hole barriers, interface energies and the effect of changing the face are unchecked.", "properties": {"electron barrier": {"bar": "missed, with an error in a change of 0.42 eV, against a bar of 0.40 and 1.50 for predicting no change, once two partly finished cases are counted", "least_change_taken_as_resolved": "0.45 eV"}}, "failed": {"a barrier's change between two contacts on one III–V crystal": "an error in a change of 0.22 eV, against a bar of 0.40 and 0.17 for predicting no change", "a barrier's change between two nitrides or other such compounds on Si or Ge": "an error in a change of 0.36 eV, against a bar of 0.40 and 0.26 for predicting no change"}}, "notes": ["the 4f electrons of Er are held in the core, as for a trivalent atom", "every interface is clean and at 0 K; the search lets the outer 3 to 4 Å of each crystal mix, which for a reactive metal can take up most or all of the contact, as that may be only 11 Å thick", "the search is short and can miss the lowest arrangement, and the barriers have no image lowering or band bending", "the k-mesh is shifted to leave out the zone's centre, so states at a band's very edge aren't sampled; a negative barrier means that the Fermi level lies in the band, and its size is rough", "VASP supplied the band edges' small steps from the k-mesh to the true extrema, and the spin–orbit shift", "the learned potential was given Y in place of Er"], "caution": "Some of these results are doubtful; see the notes after them.", "electron_barrier_eV": -0.27, "hole_barrier_eV": 1.52, "hse06_band_gap_eV": 1.24, "interface_energy_J_per_m2": -1.53, "interface_energy_with_no_reservoir_J_per_m2": -1.19, "values_are": "means over the cells", "cells_without_a_result": 0, "barrier_standard_error_eV": 0.1, "barrier_standard_error_is": "from the 0.14 eV by which such a contact's cells usually scatter", "chemical_potentials_against_the_elements_eV": {"Cd": -0.57, "Te": -0.57, "Er": 0.0}, "cells": [{"contact_face": "(0001)", "contact_strains_percent": [5.7, 1.7], "area_angstrom2": 107.6, "formula": "Cd35Er52Te43", "electron_barrier_eV": -0.28, "hole_barrier_eV": 1.52, "interface_energy_J_per_m2": -1.5, "rough_electron_barriers_at_the_semiconductors_upper_and_lower_faces_from_the_field_in_its_middle_eV": [-0.39, -0.17], "depth_of_the_deepest_atom_whose_bonding_differs_from_the_bulks_angstrom": 3.5, "k_mesh": [4, 2, 1], "largest_force_eV_per_angstrom": 0.043, "relaxation_settled": true, "thickest_mixed_layer_angstrom": 3.9, "contact_atoms": 52, "contact_atoms_over_3.6_angstrom_from_the_semiconductors": 20, "structure_from_the_learned_potential": {"lattice_angstrom": [[4.639, 4.639, 0.0], [-13.917, 9.278, 0.0], [1.681, 2.521, 40.421]], "species": ["Er", "Er", "Er", "Er", "Er", "Er", "Er", "Er", "Er", "Te", "Te", "Te", "Te", "Er", "Er", "Er", "Er", "Er", "Te", "Er", "Te", "Cd", "Te", "Cd", "Cd", "Er", "Er", "Cd", "Cd", "Te", "Te", "Te", "Te", "Te", "Cd", "Cd", "Cd", "Cd", "Cd", "Te", "Te", "Te", "Te", "Te", "Cd", "Cd", "Cd", "Cd", "Cd", "Te", "Te", "Te", "Te", "Te", "Cd", "Cd", "Cd", "Cd", "Cd", "Te", "Te", "Te", "Te", "Te", "Cd", "Cd", "Cd", "Cd", "Cd", "Te", "Te", "Te", "Te", "Te", "Cd", "Cd", "Cd", "Cd", "Cd", "Te", "Te", "Te", "Te", "Te", "Cd", "Cd", "Te", "Er", "Cd", "Er", "Er", "Te", "Er", "Cd", "Er", "Er", "Er", "Te", "Te", "Te", "Er", "Cd", "Te", "Er", "Er", "Er", "Er", "Er", "Er", "Er", "Er", "Er", "Er", "Er", "Er", "Er", "Er", "Er", "Er", "Er", "Er", "Er", "Er", "Er", "Er", "Er", "Er", "Er", "Er", "Er"], "cartesian_positions_angstrom": [[-0.806, 2.994, -16.818], [-3.435, 5.389, -16.732], [-8.574, 10.482, -16.37], [-2.292, 8.891, -16.581], [2.681, 3.803, -16.373], [-9.374, 6.929, -16.208], [-5.739, 8.062, -16.297], [0.166, 6.299, -16.403], [-12.3, 9.55, -15.994], [-1.179, 1.296, -14.393], [-7.107, 11.778, -14.054], [-4.735, 3.855, -14.2], [-11.139, 11.279, -13.643], [-6.742, 6.233, -13.629], [-2.884, 6.943, -13.685], [0.297, 3.845, -13.509], [-9.291, 8.865, -13.189], [-5.474, 9.575, -12.665], [-1.947, 4.844, -11.477], [0.152, 7.501, -11.219], [-2.652, 8.948, -11.172], [-4.7, 6.611, -11.179], [2.032, 5.047, -11.198], [-10.872, 8.128, -10.652], [-8.088, 10.38, -10.68], [-7.678, 7.242, -10.369], [-11.307, 11.42, -10.447], [-5.494, 9.502, -9.421], [0.033, 4.671, -9.14], [0.138, 2.033, -8.424], [-9.294, 11.947, -8.352], [-4.742, 6.886, -8.259], [0.0, 7.282, -8.164], [-9.33, 7.207, -7.9], [-7.18, 11.586, -6.466], [-2.403, 6.972, -6.555], [-6.903, 6.935, -6.455], [2.334, 2.299, -6.568], [-2.232, 2.303, -6.56], [-11.598, 9.278, -4.92], [-2.32, 9.278, -4.92], [-6.959, 9.278, -4.92], [2.32, 4.639, -4.92], [-2.32, 4.639, -4.92], [-4.639, 9.278, -3.28], [0.0, 4.639, -3.28], [-4.639, 4.639, -3.28], [-9.278, 9.278, -3.28], [0.0, 0.0, -3.28], [-9.278, 6.959, -1.64], [0.0, 6.959, -1.64], [-4.639, 6.959, -1.64], [-9.278, 11.598, -1.64], [0.0, 2.32, -1.64], [-2.32, 6.959, 0.0], [2.32, 2.32, 0.0], [-2.32, 2.32, 0.0], [-6.959, 6.959, 0.0], [-6.959, 11.598, 0.0], [-2.32, 9.278, 1.64], [2.32, 4.639, 1.64], [-2.32, 4.639, 1.64], [-6.959, 9.278, 1.64], [-11.598, 9.278, 1.64], [0.0, 4.639, 3.28], [-9.278, 9.278, 3.28], [0.0, 0.0, 3.28], [-4.639, 4.639, 3.28], [-4.639, 9.278, 3.28], [0.0, 6.959, 4.92], [-9.278, 11.598, 4.92], [0.0, 2.32, 4.92], [-4.639, 6.959, 4.92], [-9.278, 6.959, 4.92], [2.331, 2.29, 6.503], [-6.974, 6.798, 6.613], [-6.906, 11.473, 6.513], [-2.319, 2.68, 6.451], [-2.31, 6.982, 6.498], [2.153, 4.869, 7.912], [-12.133, 9.132, 8.083], [-2.753, 4.801, 8.484], [-6.877, 9.239, 8.294], [-2.198, 9.071, 8.394], [-0.209, 5.641, 9.835], [-9.971, 10.205, 9.653], [-9.019, 6.986, 9.951], [-1.891, 2.366, 9.939], [3.894, 4.06, 10.233], [-4.6, 8.651, 10.264], [-7.288, 11.682, 10.349], [1.014, 2.572, 10.594], [-5.126, 4.061, 10.933], [-1.455, 6.259, 12.565], [-10.311, 11.486, 12.657], [1.176, 4.802, 12.645], [-8.731, 6.811, 12.79], [-5.453, 6.55, 12.724], [-2.546, 3.298, 12.786], [-7.624, 9.755, 12.919], [-0.136, 1.093, 12.95], [-3.009, 8.554, 12.937], [-11.393, 8.661, 13.129], [-5.615, 8.886, 15.167], [-3.242, 6.263, 15.254], [0.306, 7.194, 15.287], [-8.04, 11.672, 15.553], [2.95, 4.554, 15.641], [-0.703, 3.669, 15.442], [-9.275, 8.392, 15.627], [-6.826, 5.428, 15.504], [-11.995, 10.516, 15.698], [0.845, 5.23, 18.28], [-0.163, 1.677, 18.371], [-1.746, 7.864, 18.149], [-2.788, 4.25, 18.118], [-4.313, 10.564, 18.217], [-5.259, 6.936, 18.161], [-11.457, 8.454, 18.501], [-7.762, 9.483, 18.411], [-10.377, 11.944, 18.439], [-0.735, 3.748, 21.086], [2.996, 4.771, 21.168], [-3.202, 6.33, 21.021], [0.366, 7.473, 20.928], [-5.694, 9.023, 21.212], [-6.844, 5.408, 20.975], [-8.406, 11.509, 21.364], [-9.338, 7.945, 21.304], [-11.994, 10.529, 21.345]]}, "structure_relaxed_in_r2scan": {"lattice_angstrom": [[4.639, 4.639, 0.0], [-13.917, 9.278, 0.0], [1.61, 2.502, 39.983]], "species": ["Er", "Er", "Er", "Er", "Er", "Er", "Er", "Er", "Er", "Te", "Te", "Te", "Te", "Er", "Er", "Er", "Er", "Er", "Te", "Er", "Te", "Cd", "Te", "Cd", "Cd", "Er", "Er", "Cd", "Cd", "Te", "Te", "Te", "Te", "Te", "Cd", "Cd", "Cd", "Cd", "Cd", "Te", "Te", "Te", "Te", "Te", "Cd", "Cd", "Cd", "Cd", "Cd", "Te", "Te", "Te", "Te", "Te", "Cd", "Cd", "Cd", "Cd", "Cd", "Te", "Te", "Te", "Te", "Te", "Cd", "Cd", "Cd", "Cd", "Cd", "Te", "Te", "Te", "Te", "Te", "Cd", "Cd", "Cd", "Cd", "Cd", "Te", "Te", "Te", "Te", "Te", "Cd", "Cd", "Te", "Er", "Cd", "Er", "Er", "Te", "Er", "Cd", "Er", "Er", "Er", "Te", "Te", "Te", "Er", "Cd", "Te", "Er", "Er", "Er", "Er", "Er", "Er", "Er", "Er", "Er", "Er", "Er", "Er", "Er", "Er", "Er", "Er", "Er", "Er", "Er", "Er", "Er", "Er", "Er", "Er", "Er", "Er", "Er"], "cartesian_positions_angstrom": [[-0.72, 2.99, -16.737], [-3.42, 5.39, -16.637], [-8.5, 10.44, -16.336], [-2.267, 8.797, -16.487], [2.666, 3.807, -16.297], [-9.33, 6.931, -16.175], [-5.672, 8.117, -16.21], [0.17, 6.258, -16.218], [-12.246, 9.582, -15.965], [-1.342, 1.358, -14.352], [-7.075, 11.768, -14.058], [-4.745, 3.921, -14.149], [-11.122, 11.245, -13.587], [-6.769, 6.272, -13.674], [-2.882, 6.941, -13.674], [0.294, 3.788, -13.486], [-9.231, 8.804, -13.265], [-5.47, 9.518, -12.732], [-1.986, 4.857, -11.485], [0.194, 7.435, -11.298], [-2.594, 8.975, -11.191], [-4.798, 6.695, -11.206], [2.021, 5.002, -11.148], [-11.002, 8.233, -10.744], [-8.07, 10.389, -10.784], [-7.799, 7.29, -10.568], [-11.26, 11.412, -10.478], [-5.53, 9.456, -9.509], [-0.052, 4.653, -9.192], [0.12, 2.024, -8.402], [-9.344, 11.88, -8.292], [-4.7, 6.909, -8.227], [0.0, 7.284, -8.206], [-9.305, 7.182, -8.002], [-7.117, 11.592, -6.528], [-2.38, 6.976, -6.595], [-6.914, 6.929, -6.518], [2.315, 2.311, -6.59], [-2.264, 2.3, -6.613], [-11.598, 9.278, -4.92], [-2.32, 9.278, -4.92], [-6.959, 9.278, -4.92], [2.32, 4.639, -4.92], [-2.32, 4.639, -4.92], [-4.639, 9.278, -3.28], [0.0, 4.639, -3.28], [-4.639, 4.639, -3.28], [-9.278, 9.278, -3.28], [0.0, 0.0, -3.28], [-9.278, 6.959, -1.64], [0.0, 6.959, -1.64], [-4.639, 6.959, -1.64], [-9.278, 11.598, -1.64], [0.0, 2.32, -1.64], [-2.32, 6.959, 0.0], [2.32, 2.32, 0.0], [-2.32, 2.32, 0.0], [-6.959, 6.959, 0.0], [-6.959, 11.598, 0.0], [-2.32, 9.278, 1.64], [2.32, 4.639, 1.64], [-2.32, 4.639, 1.64], [-6.959, 9.278, 1.64], [-11.598, 9.278, 1.64], [0.0, 4.639, 3.28], [-9.278, 9.278, 3.28], [0.0, 0.0, 3.28], [-4.639, 4.639, 3.28], [-4.639, 9.278, 3.28], [0.0, 6.959, 4.92], [-9.278, 11.598, 4.92], [0.0, 2.32, 4.92], [-4.639, 6.959, 4.92], [-9.278, 6.959, 4.92], [2.328, 2.266, 6.554], [-6.986, 6.814, 6.678], [-6.903, 11.492, 6.56], [-2.316, 2.621, 6.502], [-2.312, 6.994, 6.554], [2.218, 4.834, 7.976], [-12.103, 9.12, 8.127], [-2.68, 4.775, 8.458], [-6.877, 9.238, 8.298], [-2.177, 9.098, 8.443], [-0.229, 5.742, 9.889], [-9.894, 10.158, 9.721], [-9.087, 6.996, 10.107], [-1.923, 2.357, 9.989], [3.839, 4.122, 10.43], [-4.589, 8.711, 10.256], [-7.361, 11.75, 10.515], [0.998, 2.555, 10.648], [-5.084, 4.018, 11.029], [-1.404, 6.291, 12.746], [-10.316, 11.533, 12.76], [1.214, 4.805, 12.665], [-8.704, 6.797, 12.941], [-5.477, 6.525, 12.749], [-2.557, 3.35, 12.786], [-7.625, 9.772, 12.945], [-0.192, 1.096, 13.008], [-3.091, 8.548, 12.921], [-11.367, 8.708, 13.148], [-5.675, 8.784, 15.152], [-3.244, 6.326, 15.326], [0.343, 7.145, 15.279], [-7.953, 11.718, 15.545], [2.889, 4.484, 15.646], [-0.725, 3.729, 15.41], [-9.284, 8.585, 15.614], [-6.85, 5.374, 15.516], [-12.094, 10.484, 15.674], [0.805, 5.216, 18.226], [-0.181, 1.688, 18.243], [-1.765, 7.854, 18.089], [-2.807, 4.273, 18.023], [-4.39, 10.564, 18.063], [-5.273, 6.964, 18.116], [-11.489, 8.476, 18.401], [-7.747, 9.481, 18.348], [-10.378, 11.887, 18.308], [-0.769, 3.741, 20.854], [3.004, 4.761, 20.887], [-3.214, 6.283, 20.795], [0.392, 7.491, 20.717], [-5.666, 9.03, 21.065], [-6.861, 5.41, 20.7], [-8.411, 11.53, 21.075], [-9.35, 7.957, 21.002], [-12.007, 10.567, 21.08]]}}, {"contact_face": "(10-11)", "contact_strains_percent": [0.2, -5.5], "area_angstrom2": 64.6, "formula": "Cd20Er29Te25", "electron_barrier_eV": -0.27, "hole_barrier_eV": 1.51, "interface_energy_J_per_m2": -1.56, "rough_electron_barriers_at_the_semiconductors_upper_and_lower_faces_from_the_field_in_its_middle_eV": [-0.39, -0.15], "k_mesh": [4, 4, 1], "largest_force_eV_per_angstrom": 0.063, "relaxation_settled": true, "thickest_mixed_layer_angstrom": 4.7, "contact_atoms": 29, "contact_atoms_over_3.6_angstrom_from_the_semiconductors": 8, "structure_from_the_learned_potential": {"lattice_angstrom": [[4.639, 4.639, 0.0], [-9.278, 4.639, 0.0], [-3.744, 0.177, 38.501]], "species": ["Er", "Er", "Er", "Er", "Er", "Er", "Er", "Te", "Te", "Te", "Er", "Er", "Cd", "Er", "Er", "Cd", "Te", "Cd", "Er", "Te", "Te", "Te", "Cd", "Cd", "Cd", "Te", "Te", "Te", "Cd", "Cd", "Cd", "Te", "Te", "Te", "Cd", "Cd", "Cd", "Te", "Te", "Te", "Cd", "Cd", "Cd", "Te", "Te", "Te", "Cd", "Cd", "Cd", "Te", "Te", "Te", "Er", "Er", "Er", "Te", "Te", "Te", "Cd", "Er", "Er", "Er", "Er", "Er", "Cd", "Er", "Er", "Er", "Er", "Er", "Er", "Er", "Er", "Er"], "cartesian_positions_angstrom": [[-3.198, 10.186, -18.235], [2.284, 6.084, -17.924], [-5.674, 2.783, -17.368], [-0.194, 1.848, -15.349], [-4.913, 7.465, -16.303], [-2.567, 4.307, -15.95], [0.8, 5.704, -14.624], [-6.747, 6.55, -14.054], [-2.277, 7.038, -14.352], [-1.224, 3.681, -13.124], [-4.694, 4.393, -13.087], [-4.626, 8.554, -12.843], [2.127, 5.686, -11.744], [1.169, 2.65, -11.396], [-1.27, 6.133, -11.174], [-4.576, 6.308, -10.69], [-7.067, 4.392, -10.7], [-3.304, 3.654, -10.333], [-5.227, 9.164, -9.387], [0.009, 2.636, -8.41], [-0.012, 6.616, -8.341], [-4.647, 6.706, -7.849], [-2.382, 2.343, -6.585], [-2.133, 6.992, -6.527], [2.124, 2.302, -6.493], [-2.32, 4.639, -4.92], [-6.959, 4.639, -4.92], [2.32, 4.639, -4.92], [0.0, 0.0, -3.28], [0.0, 4.639, -3.28], [-4.639, 4.639, -3.28], [0.0, 2.32, -1.64], [0.0, 6.959, -1.64], [-4.639, 6.959, -1.64], [-2.32, 6.959, 0.0], [2.32, 2.32, 0.0], [-2.32, 2.32, 0.0], [-6.959, 4.639, 1.64], [2.32, 4.639, 1.64], [-2.32, 4.639, 1.64], [0.0, 4.639, 3.28], [-4.639, 4.639, 3.28], [0.0, 0.0, 3.28], [0.0, 6.959, 4.92], [-4.639, 6.959, 4.92], [0.0, 2.32, 4.92], [2.322, 2.232, 6.521], [-2.319, 2.365, 6.534], [-2.311, 7.002, 6.538], [2.126, 4.601, 8.107], [-2.264, 4.686, 8.252], [-6.892, 4.625, 8.297], [-4.474, 4.612, 10.353], [-0.202, 0.127, 10.057], [-0.017, 4.69, 10.385], [1.542, 2.277, 11.288], [-1.696, 7.044, 11.458], [-2.371, 2.159, 11.201], [-4.586, 7.238, 12.246], [-6.535, 4.929, 13.44], [2.427, 4.053, 13.689], [-2.768, 5.548, 14.151], [-0.538, 2.312, 13.737], [0.456, 7.076, 13.727], [-4.184, 8.205, 15.083], [-6.006, 9.086, 17.445], [-7.806, 6.339, 16.345], [-2.684, 2.973, 16.804], [-6.092, 3.143, 16.865], [-7.196, 5.544, 19.521], [-0.235, 3.525, 19.008], [-4.35, 6.119, 17.495], [0.111, 4.79, 15.965], [-3.932, 4.093, 20.138]]}, "structure_relaxed_in_r2scan": {"lattice_angstrom": [[4.639, 4.639, 0.0], [-9.278, 4.639, 0.0], [-4.526, -1.634, 37.376]], "species": ["Er", "Er", "Er", "Er", "Er", "Er", "Er", "Te", "Te", "Te", "Er", "Er", "Cd", "Er", "Er", "Cd", "Te", "Cd", "Er", "Te", "Te", "Te", "Cd", "Cd", "Cd", "Te", "Te", "Te", "Cd", "Cd", "Cd", "Te", "Te", "Te", "Cd", "Cd", "Cd", "Te", "Te", "Te", "Cd", "Cd", "Cd", "Te", "Te", "Te", "Cd", "Cd", "Cd", "Te", "Te", "Te", "Er", "Er", "Er", "Te", "Te", "Te", "Cd", "Er", "Er", "Er", "Er", "Er", "Cd", "Er", "Er", "Er", "Er", "Er", "Er", "Er", "Er", "Er"], "cartesian_positions_angstrom": [[-2.656, 10.589, -17.945], [2.371, 7.09, -18.303], [-5.797, 2.863, -17.186], [-0.495, 1.703, -15.348], [-4.864, 7.421, -15.806], [-2.528, 4.496, -15.803], [0.698, 5.939, -14.628], [-7.029, 6.409, -14.026], [-2.254, 7.126, -14.194], [-1.056, 3.792, -13.113], [-4.853, 4.515, -13.078], [-4.692, 8.497, -12.699], [2.263, 5.618, -11.888], [1.135, 2.509, -11.349], [-1.2, 6.158, -11.235], [-4.554, 6.233, -10.608], [-7.047, 4.308, -10.605], [-3.266, 3.52, -10.592], [-5.296, 9.132, -9.447], [0.001, 2.568, -8.399], [0.014, 6.564, -8.37], [-4.643, 6.75, -7.813], [-2.392, 2.349, -6.63], [-2.09, 6.992, -6.57], [2.126, 2.299, -6.523], [-2.32, 4.639, -4.92], [-6.959, 4.639, -4.92], [2.32, 4.639, -4.92], [0.0, 0.0, -3.28], [0.0, 4.639, -3.28], [-4.639, 4.639, -3.28], [0.0, 2.32, -1.64], [0.0, 6.959, -1.64], [-4.639, 6.959, -1.64], [-2.32, 6.959, 0.0], [2.32, 2.32, 0.0], [-2.32, 2.32, 0.0], [-6.959, 4.639, 1.64], [2.32, 4.639, 1.64], [-2.32, 4.639, 1.64], [0.0, 4.639, 3.28], [-4.639, 4.639, 3.28], [0.0, 0.0, 3.28], [0.0, 6.959, 4.92], [-4.639, 6.959, 4.92], [0.0, 2.32, 4.92], [2.318, 2.334, 6.547], [-2.316, 2.352, 6.566], [-2.32, 7.019, 6.574], [2.191, 4.655, 8.178], [-2.097, 4.686, 8.239], [-6.898, 4.696, 8.24], [-4.437, 4.602, 10.13], [-0.104, 0.175, 10.103], [0.066, 4.82, 10.479], [1.506, 2.341, 11.422], [-1.529, 7.271, 11.479], [-2.276, 2.14, 11.298], [-4.508, 7.045, 11.852], [-6.318, 5.334, 13.695], [2.307, 4.304, 13.545], [-2.416, 5.72, 14.008], [-0.52, 2.558, 13.9], [0.57, 7.327, 13.75], [-4.147, 8.376, 14.461], [-5.876, 9.633, 16.517], [-7.627, 6.716, 16.595], [-2.804, 3.379, 16.523], [-6.191, 3.388, 16.62], [-8.422, 4.158, 18.9], [-0.643, 2.632, 18.846], [-4.531, 6.293, 16.756], [0.088, 5.065, 16.413], [-4.164, 2.778, 19.535]]}}], "notes_on_the_results": {"notes": ["in cells 1 and 2 the two interfaces together are rich in the semiconductor's anions, as the search could choose among a face's endings and add atoms; a real contact with fewer to draw on could have another barrier", "a thin film of so reactive a metal may not keep the strain whose energy is taken out of the interface energy, and that strain energy is worth about 0.10 J/m², or 6% of the interface energy", "at electron barriers under 0.12 eV the Fermi level is inside r²SCAN's own conduction band, whose electrons may hold the barrier up", "in all of its cells the two crystals have mixed, so the interface isn't abrupt: the barrier there is that of the mixed layer found, and not of the contact's own crystal and face, and the interface energy includes the heat of that reaction, as far as this thin cell and short search let it go", "the search could add or remove atoms at the chemical potentials given, as if from a reservoir, and the interface energy includes what that gained; had the two crystals been their only source, with pure elements left over, the same cells would give −1.19 J/m², or less if those elements reacted in turn", "in cell 2 the thin contact has sheared, changed its structure or lost its order, as most atoms in its middle have left its crystal's sites, and the interface energy includes what that gained", "the learned potential has this contact's own cell up to 4% from r²SCAN's, so its choice of cells is less sure", "the calculated gap is 0.2 to 0.4 eV narrower than the measured one", "the builds before hold a lanthanide's 4f shell in the core by pslibrary's PAW files with an added f projector; that projector was set by agreement with VASP, so a repeat in VASP isn't wholly independent"]}, "run_times": ["structure search with the learned potential PET-MAD, 2 runs (74 to 130 atoms): 454 to 675 s each on 16 vCPUs (AMD EPYC).", "r²SCAN relaxation in our DFT code, 2 runs (74 to 130 atoms): 304 to 691 s each on 16 vCPUs (AMD EPYC, Intel Xeon).", "r²SCAN single point in our DFT code (130 atoms): 440 s on 60 vCPUs (Intel Xeon).", "r²SCAN single point in our DFT code (74 atoms): 217 s on 16 vCPUs (Intel Xeon).", "r²SCAN relaxation of the bulk contact, strained and unstrained, in our DFT code, 2 runs (2 atoms): 79 to 131 s each on 4 vCPUs (Intel Xeon)."]}